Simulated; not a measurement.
{"film": "Ni", "face": "Ni(111)", "precursor": "NiCp2", "co_reactants": ["O2"], "abbreviations": {"CpH": "cyclopentadiene, C5H6", "Cp": "cyclopentadienyl, C5H5"}, "about": "A calculated cycle of thermal atomic layer deposition (ALD), in growth on one face of the film itself, so it says nothing of nucleation on another material. Its values are calculated, and use a measurement only where they say so. The precursor and the process may never have been tried, and volatility wasn't calculated. * marks an adsorbed species, (g) a gas and (s) a solid. Formulas show which atoms are joined, and no multiple bonds.", "caveat": "In rev-vdW-DF2's tests of this slab with Cl, CO and an adatom, a finer k-mesh than the energies' moved an energy of adsorption by up to 0.01 eV (0.8%), a wider cell (where the site was the same) by 0.007 eV (0.4%), and more held layers by 0.01 eV (0.6%), where the percentages are of those energies' mean size. r²SCAN+rVV10 makes the clean slab a stronger magnet than rev-vdW-DF2 does (0.81 μB an atom against 0.65), and can stand apart on it: counted from CH₄ and H₂, it puts a C atom 0.48 eV higher, against at most 0.13 on the pure metals without spin.", "series": ["Thermal ALD on Ni(111) with O2, in which the metal's precursor changes", "Thermal ALD on Ni(111) from NiCp2, in which the co-reactant changes", "Thermal ALD from NiCp2 and O2, in which the film or its face changes"], "conditions": "NiCp2 at 10 Pa for 2 s, then O2 at 100 Pa for 10 s, each followed by 5 s in vacuum.", "method": {"slab": "The slab was cut from the crystal at rev-vdW-DF2's lattice (a = 3.497 Å), and is 6.1 Å thick, with its lowest 50% of atoms held. It's a magnet in rev-vdW-DF2, with up to 0.7 μB on an atom, and the learned potentials that proposed its structures take no spin.", "dft": "Plane-wave PAW DFT in our DFT code. Each adsorbed fragment and each step was calculated alone on a slab about 11 to 14 Å wide. Learned potentials proposed poses and paths, and rev-vdW-DF2 gave the structures and the adsorbates' harmonic vibrations. r²SCAN+rVV10, optB88-vdW and RPBE are single points on those. optB88-vdW is close kin to rev-vdW-DF2, so their agreement shows little. RPBE has no dispersion, and can leave a molecule unbound on those structures, which acts as a false barrier to its landing, so its kinetics means little for bulky precursors.", "network": "The steps were listed by rule: the loss of each ligand, the scissions of small fragments, chosen transfers of H and of ligands, and the ways to volatile products. A step outside that list may be faster. A metal complex or silane that any of our cycles doses is taken only in the pose in which it lands, even where a step makes it on the face. Some have a form that is lower by 0.2 to about 2 eV, so such a step can be far too slow. A larger ligand breaks down only by the one or two routes that a rough search with the learned potential PET-MAD found easiest, and takes H in one order. That choice matters: for one Ru precursor, adding other cycles' carbon fragments cut the growth 7 to 600 times, and the precursor's own deposition thousands of times.", "rates": "Harmonic transition-state theory, on the adsorbates' own modes less a saddle's lowest, with those under 50 cm⁻¹ raised to that, and ideal gases with their full entropy. There's no tunnelling, and equivalent paths count once. Diffusion and a molecule's landing in its adsorbed state are assumed to have no barrier. An atom joins or leaves a solid, with no barrier, as a bare adatom. On a flat face a lone one usually lies well above the solid, so the last ligand may leave more easily at a real step or island. A metal atom can also do so with one of the face's O, as at a kink, and in a further run with one halogen. Either can give etching, which may or may not be real. Where DFT's layers of a compound film's own elements, or of Al or Zn, gather into islands, atoms also pass straight between those and the solids, which can speed etching as well as growth, though a step's values are a lone adatom's. Other atoms first have to leave theirs.", "simulation": "Our own mean-field rate equations, with 15 sites a nm² and nothing fitted to measurements, ran from the clean face for up to 100 cycles. Residues can go on building up for thousands, so even a growth that isn't marked as still changing may later fall, or stop. By-products never return, one with a metal, Si or B but no C or H leaves no faster than its vapour pressure in that functional allows (where it isn't also a reactant, and the calculated solids and 100 Pa of O2 can make it up; RPBE's is often many powers of ten above the others', and can give false etching), and the face keeps its structure. In a cycle, residues stay on top and block the face, and a solid that their chemical potentials favour is only noted. The precursor was also run by itself, on the steps that all its cycles on this face share, and once more with its metal's carbides, nitrides, oxides and phosphides free to grow and one atomic layer of the film within reach. Any carbon of its own can also become graphite, with no barrier, in a third such run, and in no other. In those three its own O, and its N except on a nitride, are crowded as its other fragments are. No other solid has a surface of its own, so the model can miss the growth of an oxide that ends a real window. The cycles ended sooner only where they repeated exactly, or were very slow to integrate. Any others are marked as still changing if their deposit varied by over 5% plus 0.005 atoms a nm² in the last 30, unless they swing. A swing's mean can depend on the time steps. Bare foreign adatoms that are under 1e-20 a site name no solid, unless the face also holds islands of them, or bare carbon chains.", "crowding": "A fragment's binding weakens as in DFT's layers of it, or of one with the same two or more atoms other than H, and steeply beyond the densest, which a small cell can make too sharp for a large ligand. Any other, and NH3, is raised by the layer's spreading pressure times its van der Waals footprint, and if it's volatile by at most its binding. Any attraction in DFT's layers is left out, unless single atoms gather into islands. A gas with a calculated vapour pressure counts as volatile above 1e-4 Pa, a sharp switch that can itself start or stop the growth. Only this cycle's own layers lend their curves, so another cycle on this face may crowd the same fragment differently. A molecule that may lie on top of the layer takes almost no room, so one that evaporates slowly can pile up past a layer. A metal complex's saddle is raised as its reactants are, and any other by the mean of its two sides. There are no hydrogen bonds between unlike species, so NH3 and H2O are hindered too much. In 5678 of our rev-vdW-DF2 calculations of a fragment or a saddle in a layer of another, made after this rule was chosen, the mean rise was 0.52 eV, and 0.80 eV by this rule, whose mean error was 0.50 eV (77% of the rises' mean size). 40% of those layers were of O, CO, Cl or F, and 75% on pure metals. A full layer can jam, since a step's products need their whole size in it, which can give a false lack of growth. Growth can be very sensitive to those sizes: making one residue 7% smaller cut one cycle's a hundredfold, and giving fragments that differ only in H their own sizes, in place of one, moved some onsets by over 200 K, in several functionals alike. The model also assumes that H crowds only H, that bare metal atoms crowd only each other, that a co-reactant's own O, N, halogen, Si, B, Al or Zn species crowd only each other (but for O beside a halide or oxide precursor), and that all the rest crowd each other. In DFT's layers those groups do crowd each other. The assumption stands in for a real layer's defects and for reactions on top of it, so the groups' amounts can add up to more than a real face holds. One further run has a single group. Where a layer was calculated in two cells, and its lone fragment binds more strongly in the wider one than in the narrower, that gain is left out, as is any smaller repulsion."}, "checks_against_measurements": ["This model missed our pass mark against published processes (70% of each outcome right, and temperatures within 50 K, better than guessing their median and 75% in order). So did an earlier version, whose cases guided its changes. It ran at its own doses, on flat faces, and is fitted to no case, but wasn't built blind to any. Growth counted, self-limited or not, at any temperature that the paper tried, unless one foreign solid stayed favoured. The figures are rev-vdW-DF2's. Its new cases are too few for a pass. Of 6 processes that grew the metal, it grew it in 3, but all of those are just old cases with one more dose. In 6 that grew an oxide or a nitride, it grew no metal, but nothing else either. For 7 precursors, its temperatures of decomposition were a mean 219 K from the published ones (42% of the absolute temperature; +162 K with its sign), or 120 K (23%; +40 K) if their carbon can become graphite, against 85 K for guessing their median. Many of the published ones are only upper bounds, and one is disputed. On the old cases, which are no test of the changes, it grew the metal in 19 of the 24 that did (RPBE in 4, and rev-vdW-DF2 in 2 if every adsorbate crowds every other), and wrongly in 3 of the 11 that didn't. It was off by 78 K (16%; +58 K) in 18 lowest reported temperatures of growth, against 47 K for guessing, and by 267 K (50%; +255 K) in 8 of decomposition, or 126 K (24%; +37 K) with graphite, against 86 K. Temperatures outside 50 to 650 °C count as those ends, and without graphite 9 of the 15 precursors didn't decompose below 650 °C. Most of the processes that grew the metal burn the ligands of Ru, Rh or Ir, and none confirms the model's growth from a chloride, or of a silicide or an aluminide.", "The model also missed our pass mark on published processes for Co, Cu, Ni, Pt, W and four nitrides, with no silicide or aluminide among them. They were listed beforehand, but the model was then changed after runs on closely related cycles, and a few weren't calculated. In rev-vdW-DF2 it grew the metal in 13 of 15 that did (7 if every adsorbate crowds every other, and 4 in RPBE), though two of those were only a Cu precursor's own decomposition. The count stayed at 13 until more of nitrogen's steps were added, which made it 14, but that came after these results had been seen, so the gain is no test. It grew the metal in just 2 of 12 more that had been set aside as poorer tests. It grew a conducting nitride in 2 of 10 that did, and only from 450 °C. Of 28 that gave an oxide, another nitride or nothing, it wrongly grew the conductor in 11 (4 with that crowding), and nothing in 14. With O₂ or O₃ as the only co-reactant, all 12 processes of Co, Cu, Ni and W really gave oxides, but it gave the metal in 7. It was off by a mean 122 K (23% of the absolute temperature; +89 K with its sign) in 11 lowest reported temperatures of growth, most of all on the nitrides, against 79 K for guessing their median. In 11 temperatures of decomposition, many only bounds and none on Cu or Ni, it was off by 264 K (51%; +264 K), or 135 K (26%; +84 K) with graphite, against 66 K. Those figures count as 650 °C the 2 that didn't grow below that, and the 7 that didn't decompose (1 with graphite).", "Against the tabulated enthalpies of 26 whole reactions of 12 precursors (halides, carbonyls and RuO₄), for each molecule of precursor, the mean absolute error was 1.57 eV (47% of the mean size) in rev-vdW-DF2, 1.59 (47%) in r²SCAN+rVV10, 1.94 (57%) in optB88-vdW and 1.76 (52%) in RPBE. Every one was too far uphill in every method, so the methods' spread doesn't show this error. VASP repeated three of them in all but RPBE, and was a further 0.05 to 0.36 eV uphill (2% to 13% of the error). In rev-vdW-DF2, 93 differences between them of over 0.3 eV (5.1 on average) were 15% off, and 95% had the right sign. So rev-vdW-DF2 missed our pass mark (0.5 eV and 15%). For 3 that burn two precursors' ligands, the mean absolute error was 5.53 eV (8.9% of the mean size) in rev-vdW-DF2, 4.46 (7.1%) in r²SCAN+rVV10, 5.67 (9.1%) in optB88-vdW and 4.88 (7.8%) in RPBE. So rev-vdW-DF2 missed our pass mark (the same).", "Against 15 barriers of small molecules on Ru, Rh, Ir and NiAl, derived from measurements (three are those of functionals that match molecular beams, one of them RPBE), the mean absolute error was 0.41 eV (46% of the mean size) in rev-vdW-DF2, 0.50 (55%) in r²SCAN+rVV10, 0.35 (39%) in optB88-vdW and 0.16 (18%) in RPBE. On average rev-vdW-DF2 put the 7 from the gas 0.56 eV (77%) too low, the 5 splittings on the surface 0.29 eV (31%) too low and the 3 recombinations 0.28 eV (22%) too high. In rev-vdW-DF2, 29 differences between them of over 0.2 eV (0.87 on average) were 58% off, and 86% had the right sign. So rev-vdW-DF2 missed our pass mark (0.2 eV and 25%, with differences under 50% off and 85% right in sign). RPBE met it. Trends between faces are barely tested. No measured case had a halogen, a precursor or a large ligand, or was on Mo or a silicide.", "Against 9 binding energies of H, O and small molecules on Ru, Rh and Ir, derived from measurements, the mean absolute error was 0.33 eV (29% of the mean size) in rev-vdW-DF2, 0.49 (43%) in r²SCAN+rVV10, 0.33 (29%) in optB88-vdW and 0.29 (25%) in RPBE. In rev-vdW-DF2, all of them were too strong. RPBE's error is mostly that of NH₃ and two alkanes, which it binds too weakly or not at all. In rev-vdW-DF2, 7 differences between them of over 0.2 eV (0.61 on average) were 25% off, and 100% had the right sign. So rev-vdW-DF2 missed our pass mark (0.2 eV and 25%, with differences under 50% off and 85% right in sign). Trends between faces are barely tested. No measured case had a halogen, a precursor or a large ligand, or was on Mo or a compound."], "this_network": {"fragments": 81, "steps": {"with a saddle": 137, "with no saddle on their lowest proposed path": 1, "with an estimated top": 4}, "layers": 12}, "how_steps_are_given": "Each functional's list is the reaction energy and the barrier (electronic, in eV), and log10 of the rate constant per second at 200, 300 and 400 °C. All are for the bare face, and count from reactants that lie apart, so crowding changes them. A rate is the constant times each reactant's coverage, and a landing's is for one site at its dose's pressure. The bonds and the prefactor are rev-vdW-DF2's, and the prefactor goes with the electronic barrier at 300 °C. The lists of fastest steps rank only scissions, chosen transfers and desorption, and not additions or most other reverse steps, which may be faster.", "cycle": {"simulation": "rev-vdW-DF2's at 300 °C", "outcome": "self-limited growth", "its last cycle's balance for each Ni atom, to two figures, without traces but with side reactions, which an endless supply of gas can make huge": "NiCp2(g) + 10 O2(g) → Ni(s) + 8.4 CO2(g) + 1.4 CO(g) + 3.1 H2(g) + 1.8 H2O(g)", "route": "One closed route along that cycle's net flows, for one unit of Ni. Others run beside it, so its net reaction needn't be the balance.", "net": {"reaction": "NiCp2(g) + 43/4 O2(g) → Ni(s) + 10 CO2(g) + 7/2 H2(g) + 3/2 H2O(g)", "electronic energy, and free energy at 200, 300 and 400 °C with each gas at 1 bar, in eV": {"rev-vdW-DF2": [-45.22, -47.0, -47.32, -47.65], "r²SCAN+rVV10": [-44.22, -46.0, -46.32, -46.65], "optB88-vdW": [-45.43, -47.2, -47.52, -47.85], "RPBE": [-44.52, -46.3, -46.61, -46.95]}, "agreement": "The functionals agree on the sign at 300 °C, where they differ by up to 1.20 eV, or 3% of its mean size.", "by_other_methods": {"about": "Enthalpy at 298 K, partly from measurement. The gases and the solid's free atoms are in each method, in Gaussians, with rev-vdW-DF2's vibrations. The atoms condense by their elements' measured enthalpies of sublimation (CRC Handbook, 2000), and a compound forms from its elements in rev-vdW-DF2. It has no spin–orbit coupling, whose lowering of a heavy atom would put deposition further downhill. No rate or simulation uses it. Against the tabulated enthalpies of 12 reductions of gaseous halides and oxides by H₂, the mean absolute error was 0.46 eV (20% of the mean size) in ωB97M-V, 0.55 (23%) in ωB97M(2) and 0.35 (15%) in CCSD(T). So ωB97M-V missed our pass mark (0.5 eV and 15%). On the 26 reactions by which the slabs' methods were checked, the mean absolute error was 0.72 eV (21% of the mean size) in ωB97M-V, 0.85 (25%) in ωB97M(2) and 0.32 (9.4%) in CCSD(T). On the 3 that burn ligands, the mean absolute error was 1.68 eV (2.7% of the mean size) in ωB97M-V, 1.68 (2.7%) in ωB97M(2) and 0.32 (2.1%) in CCSD(T) (on the 1 that gave a value). No scored case had Rh or Ir. The double hybrid ωB97M(2) can break down on Ni and Co complexes: it gives 4.0 eV for Ni(CO)4 → Ni + 4 CO, over twice CCSD(T)'s 1.9. No scored case had Co.", "enthalpy_at_25_°C_eV": {"CCSD(T)": -47.14, "ωB97M-V": -46.9, "ωB97M(2)": -46.39}}}, "doses": [{"dose": "NiCp2", "sum": "NiCp2(g) + 4 O* → Ni(s) + CCHCCHC* + 2 CO2(g) + CCHC* + 7/2 H2(g)", "steps": [{"step": "NiCp2(g) → NiCp2*", "rev-vdW-DF2": [-1.74, 0.0, 3.8, 3.7, 3.7], "r²SCAN+rVV10": [-1.64, 0.0, 3.8, 3.7, 3.7], "optB88-vdW": [-1.64, 0.0, 3.8, 3.7, 3.7], "RPBE": [0.05, 0.05, -1.2, -1.0, -0.8]}, {"step": "NiCp2* + O* → Ni(Cp)* + cyclo[CH(O)CHCHCHCH]*", "note": "Its top isn't a converged saddle, but is held where a learned potential's was.", "rev-vdW-DF2": [-0.73, 0.3, 9.1, 9.6, 10.0], "r²SCAN+rVV10": [-0.73, 0.3, 9.2, 9.7, 10.1], "optB88-vdW": [-0.79, 0.28, 9.3, 9.8, 10.2], "RPBE": [-0.46, 0.3, 9.1, 9.7, 10.1], "log10_prefactor": 12.3}, {"step": "Ni(Cp)* → Ni* + (Cp)*", "rev-vdW-DF2": [0.13, 0.41, 8.2, 8.8, 9.2], "r²SCAN+rVV10": [0.18, 0.49, 7.2, 8.0, 8.6], "optB88-vdW": [0.22, 0.5, 7.1, 7.9, 8.5], "RPBE": [0.79, 1.14, 0.3, 2.3, 3.7], "bonds_at_the_saddle": "Ni–C 2.63 Å", "log10_prefactor": 12.3}, {"step": "cyclo[CH(O)CHCHCHCH]* → CHCHCHCHCHO*", "rev-vdW-DF2": [-0.24, 0.56, 8.2, 9.1, 9.8], "r²SCAN+rVV10": [-0.34, 0.51, 8.7, 9.5, 10.1], "optB88-vdW": [-0.19, 0.66, 7.1, 8.2, 9.0], "RPBE": [-0.14, 0.69, 6.8, 8.0, 8.8], "bonds_at_the_saddle": "C–C 1.99 Å", "log10_prefactor": 14.1}, {"step": "CHCHCHCHCHO* → CCHCHCHCHO* + H*", "rev-vdW-DF2": [-0.03, 0.63, 8.0, 9.0, 9.8], "r²SCAN+rVV10": [0.07, 0.76, 6.7, 7.9, 8.8], "optB88-vdW": [-0.01, 0.66, 7.7, 8.8, 9.6], "RPBE": [0.02, 0.63, 8.0, 9.0, 9.7], "bonds_at_the_saddle": "C–H 1.71 Å", "log10_prefactor": 14.6}, {"step": "(Cp)* → CHCHCHCHCH*", "rev-vdW-DF2": [0.52, 0.9, 3.6, 5.2, 6.3], "r²SCAN+rVV10": [0.49, 0.91, 3.6, 5.1, 6.3], "optB88-vdW": [0.61, 0.97, 2.9, 4.6, 5.8], "RPBE": [0.7, 1.02, 2.4, 4.2, 5.4], "bonds_at_the_saddle": "C–C 2.04 Å", "log10_prefactor": 13.2}, {"step": "CCHCHCHCHO* → CCHCHCHCO* + H*", "rev-vdW-DF2": [-0.3, 0.63, 8.1, 9.0, 9.7], "r²SCAN+rVV10": [-0.2, 0.67, 7.6, 8.7, 9.4], "optB88-vdW": [-0.2, 0.71, 7.2, 8.3, 9.1], "RPBE": [-0.3, 0.63, 8.0, 9.0, 9.7], "bonds_at_the_saddle": "C–H 1.70 Å", "log10_prefactor": 14.6}, {"step": "CCHCHCHCO* → CHCHCHC* + CO*", "rev-vdW-DF2": [-0.65, 0.47, 8.7, 9.5, 10.1], "r²SCAN+rVV10": [-0.56, 0.55, 7.8, 8.8, 9.5], "optB88-vdW": [-0.62, 0.49, 8.5, 9.4, 10.0], "RPBE": [-0.74, 0.42, 9.3, 10.0, 10.5], "bonds_at_the_saddle": "C–C 1.85 Å", "log10_prefactor": 13.7}, {"step": "CHCHCHCHCH* → CHCHCCHCH* + H*", "rev-vdW-DF2": [-0.2, 0.35, 10.6, 11.0, 11.4], "r²SCAN+rVV10": [-0.29, 0.24, 11.8, 12.1, 12.2], "optB88-vdW": [-0.19, 0.39, 10.2, 10.7, 11.1], "RPBE": [-0.16, 0.39, 10.1, 10.7, 11.1], "bonds_at_the_saddle": "C–H 1.65 Å", "log10_prefactor": 14.1}, {"step": "CHCHCCHCH* → CHCHCCHC* + H*", "rev-vdW-DF2": [0.1, 0.72, 6.6, 7.8, 8.6], "r²SCAN+rVV10": [0.14, 0.75, 6.3, 7.5, 8.4], "optB88-vdW": [0.15, 0.77, 6.0, 7.3, 8.2], "RPBE": [0.17, 0.8, 5.7, 7.0, 7.9], "bonds_at_the_saddle": "C–H 1.79 Å", "log10_prefactor": 14.1}, {"step": "CHCHCCHC* → CCHCCHC* + H*", "rev-vdW-DF2": [0.12, 0.75, 6.4, 7.6, 8.4], "r²SCAN+rVV10": [0.19, 0.8, 5.8, 7.1, 8.0], "optB88-vdW": [0.17, 0.81, 5.8, 7.1, 8.0], "RPBE": [0.2, 0.84, 5.4, 6.8, 7.8], "bonds_at_the_saddle": "C–H 1.80 Å", "log10_prefactor": 14.2}, {"step": "CHCHCHC* → CCHCHC* + H*", "rev-vdW-DF2": [-0.07, 0.52, 8.8, 9.6, 10.2], "r²SCAN+rVV10": [-0.01, 0.53, 8.8, 9.6, 10.2], "optB88-vdW": [-0.05, 0.57, 8.3, 9.2, 9.9], "RPBE": [-0.03, 0.59, 8.2, 9.1, 9.7], "bonds_at_the_saddle": "C–H 1.60 Å", "log10_prefactor": 14.2}, {"step": "CCHCHC* + O* → CCHCHCO*", "rev-vdW-DF2": [0.28, 1.37, -0.8, 1.7, 3.5], "r²SCAN+rVV10": [0.48, 1.5, -2.2, 0.6, 2.5], "optB88-vdW": [0.19, 1.31, -0.2, 2.2, 3.9], "RPBE": [0.02, 1.25, 0.4, 2.7, 4.3], "bonds_at_the_saddle": "C–O 1.85 Å", "log10_prefactor": 13.7}, {"step": "CCHCHCO* → CHCHC* + CO*", "rev-vdW-DF2": [-0.67, 0.52, 8.0, 8.9, 9.5], "r²SCAN+rVV10": [-0.59, 0.46, 8.5, 9.4, 10.0], "optB88-vdW": [-0.57, 0.63, 6.8, 7.9, 8.7], "RPBE": [-0.63, 0.53, 7.8, 8.7, 9.4], "bonds_at_the_saddle": "C–C 1.81 Å", "log10_prefactor": 13.4}, {"step": "CHCHC* → CCHC* + H*", "rev-vdW-DF2": [0.14, 0.79, 6.0, 7.3, 8.2], "r²SCAN+rVV10": [0.15, 0.82, 5.6, 7.0, 7.9], "optB88-vdW": [0.19, 0.84, 5.3, 6.7, 7.7], "RPBE": [0.21, 0.87, 5.0, 6.5, 7.5], "bonds_at_the_saddle": "C–H 1.79 Å", "log10_prefactor": 14.2}, {"step": "CO* + O* → CO2*", "times": "2", "rev-vdW-DF2": [1.13, 1.62, -3.8, -0.8, 1.4], "r²SCAN+rVV10": [1.22, 1.52, -2.7, 0.1, 2.1], "optB88-vdW": [1.07, 1.62, -3.7, -0.7, 1.4], "RPBE": [0.49, 1.59, -3.4, -0.5, 1.6], "bonds_at_the_saddle": "O–C 1.59 Å", "log10_prefactor": 13.5}, {"step": "CO2* → CO2(g)", "times": "2", "rev-vdW-DF2": [0.15, 0.15, 12.5, 12.6, 12.7], "r²SCAN+rVV10": [0.22, 0.22, 11.8, 12.0, 12.2], "optB88-vdW": [0.21, 0.21, 11.9, 12.1, 12.3], "RPBE": [-0.08, 0.0, 13.0, 13.1, 13.1], "log10_prefactor": 14.0}, {"step": "2 H* → H2*, with no saddle by assumption", "times": "7/2", "note": "Many starts of H2* fell apart as they relaxed on the learned potential PET-MAD, so the simulation lets it split and rejoin with no saddle, beside any path that has one. DFT didn't test that.", "reaction_energy_eV": {"rev-vdW-DF2": 0.82, "r²SCAN+rVV10": 0.85, "optB88-vdW": 0.79, "RPBE": 0.76}}, {"step": "H2* → H2(g)", "times": "7/2", "rev-vdW-DF2": [0.26, 0.26, 11.8, 12.2, 12.4], "r²SCAN+rVV10": [0.35, 0.35, 10.9, 11.4, 11.7], "optB88-vdW": [0.2, 0.2, 12.5, 12.7, 12.9], "RPBE": [0.0, 0.0, 13.0, 13.1, 13.1], "log10_prefactor": 14.4}, {"step": "Ni* → Ni(s)", "reaction_energy_eV": {"rev-vdW-DF2": -1.17, "r²SCAN+rVV10": -1.26, "optB88-vdW": -1.11, "RPBE": -1.05}}]}, {"dose": "O2", "sum": "CCHCCHC* + CCHC* + 43/4 O2(g) → 8 CO2(g) + 3/2 H2O(g) + 4 O*", "steps": [{"step": "CCHCCHC* → CCHC* + CHC*", "rev-vdW-DF2": [0.48, 1.47, -1.6, 1.1, 3.0], "r²SCAN+rVV10": [0.52, 1.54, -2.3, 0.5, 2.5], "optB88-vdW": [0.52, 1.48, -1.6, 1.1, 2.9], "RPBE": [0.51, 1.53, -2.2, 0.6, 2.6], "bonds_at_the_saddle": "C–C 2.15 Å", "log10_prefactor": 14.0}, {"step": "CCHC* → CHC* + C*", "times": "2", "rev-vdW-DF2": [0.23, 1.26, 0.3, 2.6, 4.2], "r²SCAN+rVV10": [0.21, 1.19, 1.1, 3.3, 4.8], "optB88-vdW": [0.25, 1.28, 0.1, 2.5, 4.1], "RPBE": [0.34, 1.33, -0.3, 2.1, 3.8], "bonds_at_the_saddle": "C–C 2.03 Å", "log10_prefactor": 13.8}, {"step": "O2(g) → O2*", "times": "43/4", "rev-vdW-DF2": [-1.67, 0.0, 5.2, 5.1, 5.1], "r²SCAN+rVV10": [-1.82, 0.0, 5.2, 5.1, 5.1], "optB88-vdW": [-1.73, 0.0, 5.2, 5.1, 5.1], "RPBE": [-0.91, 0.0, 5.2, 5.1, 5.1]}, {"step": "O2* → 2 O*, with no saddle by assumption", "times": "43/4", "note": "Many starts of O2* fell apart as they relaxed on the learned potential PET-MAD, so the simulation lets it split and rejoin with no saddle, beside any path that has one. DFT didn't test that.", "reaction_energy_eV": {"rev-vdW-DF2": -3.28, "r²SCAN+rVV10": -3.46, "optB88-vdW": -3.27, "RPBE": -3.09}}, {"step": "CHC* + O* → CHCO*", "times": "3", "rev-vdW-DF2": [0.09, 1.81, -5.9, -2.6, -0.2], "r²SCAN+rVV10": [0.19, 1.97, -7.6, -4.0, -1.4], "optB88-vdW": [0.12, 1.82, -6.0, -2.7, -0.3], "RPBE": [-0.1, 1.78, -5.6, -2.3, 0.0], "bonds_at_the_saddle": "C–O 1.85 Å", "log10_prefactor": 13.3}, {"step": "CHCO* → CO* + CH*", "times": "3", "rev-vdW-DF2": [-0.83, 0.31, 10.2, 10.8, 11.2], "r²SCAN+rVV10": [-0.58, 0.49, 8.3, 9.2, 9.8], "optB88-vdW": [-0.88, 0.3, 10.3, 10.9, 11.2], "RPBE": [-0.91, 0.24, 10.9, 11.4, 11.7], "bonds_at_the_saddle": "C–C 1.80 Å", "log10_prefactor": 13.5}, {"step": "CH* + O* → HCO*", "times": "3", "rev-vdW-DF2": [0.52, 1.46, -2.2, 0.5, 2.4], "r²SCAN+rVV10": [0.6, 1.5, -2.7, 0.2, 2.1], "optB88-vdW": [0.49, 1.47, -2.3, 0.4, 2.4], "RPBE": [0.38, 1.47, -2.3, 0.5, 2.4], "bonds_at_the_saddle": "C–O 1.78 Å", "log10_prefactor": 13.4}, {"step": "HCO* → CO* + H*", "times": "3", "rev-vdW-DF2": [-1.26, 0.21, 11.3, 11.7, 11.9], "r²SCAN+rVV10": [-1.22, 0.16, 11.8, 12.1, 12.2], "optB88-vdW": [-1.21, 0.25, 10.9, 11.3, 11.6], "RPBE": [-1.31, 0.22, 11.2, 11.6, 11.8], "bonds_at_the_saddle": "C–H 1.17 Å", "log10_prefactor": 13.5}, {"step": "C* + O* → CO*", "times": "2", "rev-vdW-DF2": [-1.17, 1.65, -4.0, -1.0, 1.2], "r²SCAN+rVV10": [-1.05, 1.74, -5.0, -1.8, 0.5], "optB88-vdW": [-1.19, 1.65, -4.0, -1.0, 1.2], "RPBE": [-1.51, 1.6, -3.4, -0.5, 1.6], "bonds_at_the_saddle": "C–O 1.83 Å", "log10_prefactor": 13.6}, {"step": "CO* + O* → CO2*", "times": "8", "values": "as above"}, {"step": "CO2* → CO2(g)", "times": "8", "values": "as above"}, {"step": "H* + O* → OH*", "times": "3", "rev-vdW-DF2": [0.22, 1.25, 1.0, 3.3, 4.9], "r²SCAN+rVV10": [0.03, 1.3, 0.5, 2.9, 4.5], "optB88-vdW": [0.19, 1.28, 0.8, 3.1, 4.7], "RPBE": [0.18, 1.23, 1.3, 3.5, 5.1], "bonds_at_the_saddle": "O–H 1.32 Å", "log10_prefactor": 14.3}, {"step": "2 OH* → H2O* + O*", "times": "3/2", "rev-vdW-DF2": [0.25, 0.59, 7.3, 8.3, 9.1], "r²SCAN+rVV10": [0.7, 0.83, 4.8, 6.2, 7.3], "optB88-vdW": [0.26, 0.58, 7.4, 8.4, 9.1], "RPBE": [-0.01, 0.44, 8.9, 9.6, 10.2], "bonds_at_the_saddle": "O–H 1.65 Å, H–O 1.02 Å", "log10_prefactor": 13.5}, {"step": "H2O* → H2O(g)", "times": "3/2", "rev-vdW-DF2": [0.44, 0.44, 10.6, 11.2, 11.6], "r²SCAN+rVV10": [0.59, 0.59, 9.0, 9.9, 10.5], "optB88-vdW": [0.46, 0.46, 10.4, 11.0, 11.5], "RPBE": [0.05, 0.05, 13.0, 13.1, 13.1], "log10_prefactor": 15.1}]}]}, "competing_reactions": {"fastest_steps_of_each_reactant_and_ligand": {"NiCp2*": [{"step": "NiCp2* + O* → Ni(Cp)* + cyclo[CH(O)CHCHCHCH]*", "values": "as above"}, {"step": "NiCp2* → Ni(Cp)* + (Cp)*", "note": "Its top isn't a converged saddle, but is held where a learned potential's was.", "rev-vdW-DF2": [-1.81, 0.5, 7.1, 7.9, 8.4], "r²SCAN+rVV10": [-1.78, 0.47, 7.4, 8.1, 8.7], "optB88-vdW": [-1.85, 0.55, 6.5, 7.4, 8.0], "RPBE": [-1.52, 0.67, 5.3, 6.4, 7.2], "log10_prefactor": 12.2}, {"step": "NiCp2* → Ni(cyclo[CCHCHCHCH])(Cp)* + H*", "rev-vdW-DF2": [-1.88, 0.82, 5.7, 7.0, 7.9], "r²SCAN+rVV10": [-1.97, 0.91, 4.8, 6.2, 7.3], "optB88-vdW": [-1.82, 0.93, 4.6, 6.1, 7.1], "RPBE": [-1.21, 1.05, 3.4, 5.0, 6.2], "bonds_at_the_saddle": "C–H 1.69 Å", "log10_prefactor": 14.2}, {"step": "NiCp2* → NiCp2(g)", "rev-vdW-DF2": [1.74, 1.74, -1.2, 2.0, 4.2], "r²SCAN+rVV10": [1.64, 1.64, 0.0, 2.9, 4.9], "optB88-vdW": [1.64, 1.64, -0.1, 2.9, 4.9], "RPBE": [-0.05, 0.0, 13.0, 13.1, 13.1], "log10_prefactor": 17.3}], "O2*": [{"step": "O2* → 2 O*", "rev-vdW-DF2": [-3.28, 0.04, 12.4, 12.4, 12.5], "r²SCAN+rVV10": [-3.46, 0.01, 12.7, 12.7, 12.7], "optB88-vdW": [-3.27, 0.04, 12.3, 12.4, 12.4], "RPBE": [-3.09, 0.07, 12.0, 12.1, 12.2], "bonds_at_the_saddle": "O–O 1.51 Å", "log10_prefactor": 12.7}, {"step": "O2* → O2(g)", "rev-vdW-DF2": [1.67, 1.67, -0.8, 2.2, 4.2], "r²SCAN+rVV10": [1.82, 1.82, -2.5, 0.8, 3.1], "optB88-vdW": [1.73, 1.73, -1.4, 1.7, 3.8], "RPBE": [0.91, 0.91, 7.3, 8.9, 10.0], "log10_prefactor": 16.9}], "(Cp)*": [{"step": "(Cp)* → CHCHCHCHCH*", "values": "as above"}, {"step": "(Cp)* → cyclo[CCHCHCHCH]* + H*", "rev-vdW-DF2": [0.67, 1.19, 2.2, 4.2, 5.6], "r²SCAN+rVV10": [0.68, 1.25, 1.6, 3.7, 5.1], "optB88-vdW": [0.72, 1.24, 1.6, 3.7, 5.2], "RPBE": [0.74, 1.28, 1.2, 3.4, 4.9], "bonds_at_the_saddle": "C–H 1.89 Å", "log10_prefactor": 14.7}, {"step": "(Cp)* + O* → cyclo[CCHCHCHCH]* + OH*", "rev-vdW-DF2": [0.9, 1.54, -1.9, 0.7, 2.5], "r²SCAN+rVV10": [0.72, 1.34, 0.2, 2.5, 4.0], "optB88-vdW": [0.9, 1.58, -2.4, 0.3, 2.2], "RPBE": [0.92, 1.59, -2.5, 0.2, 2.2], "bonds_at_the_saddle": "C–H 1.52 Å, H–O 1.18 Å", "log10_prefactor": 14.2}]}, "the_precursor_alone": {"about": "One dose and purge of the precursor on the clean face at 400 °C, in rev-vdW-DF2's simulation.", "gases_given_off_less_taken_up_per_nm2": {"H2(g)": 4.8, "NiCp2(g)": -1.7, "C2H2(g)": 0.012}, "left_on_each_nm2": {"CCHCHC*": 1.9, "CCHCCHC*": 0.88, "CCHC*": 0.85, "CHCCHC*": 0.72}, "one_of_its_routes": "NiCp2(g) → Ni(s) + 2 CCHCCHC* + 3 H2(g)", "steps": [{"step": "NiCp2(g) → NiCp2*", "values": "as above"}, {"step": "NiCp2* → Ni(Cp)* + (Cp)*", "values": "as above"}, {"step": "Ni(Cp)* → Ni* + (Cp)*", "values": "as above"}, {"step": "(Cp)* → CHCHCHCHCH*", "times": "2", "values": "as above"}, {"step": "CHCHCHCHCH* → CHCHCCHCH* + H*", "times": "2", "values": "as above"}, {"step": "CHCHCCHCH* → CHCHCCHC* + H*", "times": "2", "values": "as above"}, {"step": "CHCHCCHC* → CCHCCHC* + H*", "times": "2", "values": "as above"}, {"step": "2 H* → H2*, with no saddle by assumption", "times": "3", "values": "as above"}, {"step": "H2* → H2(g)", "times": "3", "values": "as above"}, {"step": "Ni* → Ni(s)", "values": "as above"}]}, "by_thermodynamics": {"about": "Each reactant's most favourable overall reaction by itself or with the film, whatever its rate, among the calculated solids and this network's gases, by rev-vdW-DF2's free energy at 300 °C.", "NiCp2": {"reaction": "NiCp2(g) → Ni(s) + 15/2 C(s) + 5/2 CH4(g)", "electronic energy, and free energy at 200, 300 and 400 °C with each gas at 1 bar, in eV": {"rev-vdW-DF2": [-5.53, -6.18, -6.31, -6.42], "r²SCAN+rVV10": [-5.37, -6.02, -6.15, -6.26], "optB88-vdW": [-5.64, -6.3, -6.43, -6.54], "RPBE": [-4.35, -5.0, -5.13, -5.24]}, "agreement": "The functionals agree on the sign at 300 °C, where they differ by up to 1.30 eV, or 22% of its mean size."}, "O2": {"reaction": "2 Ni(s) + O2(g) → 2 NiO(s)", "electronic energy, and free energy at 200, 300 and 400 °C with each gas at 1 bar, in eV": {"rev-vdW-DF2": [-2.99, -2.14, -1.96, -1.79], "r²SCAN+rVV10": [-5.02, -4.16, -3.99, -3.82], "optB88-vdW": [-3.4, -2.54, -2.37, -2.2], "RPBE": [-2.08, -1.22, -1.05, -0.88]}, "agreement": "The functionals agree on the sign at 300 °C, where they differ by up to 2.94 eV, or 126% of its mean size."}}, "decomposition_in_the_gas": {"method": "Single points in Gaussian bases in our DFT code, on PBE0-D3(BJ) structures, for the single steps that a search with the learned potential OrbMol-v2 found likeliest. Saddles have transition-state theory's rates, and bonds that break without one a ceiling, from rejoining at every collision. The rates are for 10 Pa of the vapour in 100 Pa of N2, and are forward ones alone, so less is lost where the products rejoin. Surfaces, chains and routes of several steps aren't counted, and can be far faster. Against 5 measured rates of silanes' and aluminium alkyls' eliminations at high pressure, the rates were off by a mean factor of 18.1 in ωB97M-V, 19.8 in PBE0-D3(BJ) and 86.0 in r²SCAN-D4. As free-energy barriers, in ωB97M-V, 8 differences between them of over 0.2 eV (0.68 on average) were 29% off, and 100% had the right sign. So ωB97M-V missed our pass mark (tenfold, with differences under 50% off and 85% right in sign). No transition metal's rate was checked, nor the slowing at low pressure. These rates aren't in the simulation.", "NiCp2": {"fastest_at_400_°C": "NiCp2 → NiCp + Cp", "doubts": ["Some of these results are doubtful; see the notes after them."], "log10 of a ceiling on the calculated channels' forward rate per second at 200, 300 and 400 °C": {"ωB97M-V": [-16.3, -10.0, -5.5], "PBE0-D3(BJ)": [-17.3, -10.8, -6.2], "r²SCAN-D4": [-20.6, -13.5, -8.5], "ωB97M(2)": [-19.8, -12.8, -7.9], "CCSD(T)": [-20.6, -13.5, -8.5]}, "notes_on_the_results": {"doubts": ["ωB97M-V's energy of NiCp2 → NiCp + Cp is 38 kJ/mol below CCSD(T)'s 390 (both electronic), so the main value is unsure."]}}, "O2": {"fastest_at_400_°C": "O2 → 2 O", "log10 of a ceiling on the calculated channels' forward rate per second at 200, 300 and 400 °C": {"ωB97M-V": [-48.3, -38.7, -32.0], "PBE0-D3(BJ)": [-49.1, -39.4, -32.5], "r²SCAN-D4": [-51.4, -41.2, -34.1], "ωB97M(2)": [-47.9, -38.4, -31.7], "CCSD(T)": [-45.8, -36.6, -30.2]}}}}, "simulated_growth": {"about": "Simulated every 25 °C. Growth is the metal's atoms a nm² in the last cycle, and counts from 0.15. It's unlimited, as in chemical vapour deposition, if it's over 30 or if a dose of the precursor by itself still deposits over a quarter as much after 200 to 1,900 s of it, on the shared steps, which lack any traps or routes that this cycle's add. That deposit may then still be changing, by tenfold or more. What one reactant deposits otherwise is named at about that share, and etching is a net loss of the metal. Such rates assume an endless supply of gas. Self-limited growth needn't be saturated, since the cycle may clear the residues that stop a reactant by itself. A window is where growth is self-limited, the metal's share of the deposit is within 9 at.% of the film's, the precursor doesn't go on depositing with its residues, and no foreign solid is named. One is named only if it's favoured at the end of every dose (in unlimited growth, of the precursor's), among the elements and the incomplete set of compounds, nearly all binary, that were calculated. The face also has to hold over one atom a nm² of each of its foreign elements, even if only in whole ligands, so a solid may be favoured within a window too. Of several, the one that gains most for each of its atoms is named, though another may be more stable. All four functionals put every checked deposition from a halide, a carbonyl or RuO4 too far uphill, by about half of its enthalpy's mean size, so a lack of growth, or etching, may be false even where they agree.", "doubt": "With O2 or O3 alone, all 12 checked published processes of Co, Cu, Ni and W gave oxides, which can't grow in these cycles, so the growth of metallic Ni is probably false. With no Hubbard U, rev-vdW-DF2 forms NiO from its elements with a static energy of -1.50 eV, 40% less in size than r²SCAN+rVV10's -2.51, so it may miss an oxide. The precursor's carbon has no sink in the model's main runs, so any that stays shuts the face, and limits the growth by assumption. A lack of deposition by the precursor alone, or a window's upper end, is therefore no sign that it's stable. In the other limit, if its carbon can also become graphite with no barrier, which may be too easy, the precursor alone first goes on depositing at 275 °C in rev-vdW-DF2. Only bare C atoms and chains become graphite, so any other fragments can jam the face, and delay that by over 100 K. NiO leaves as fast as its vapour pressure in the model allows at 550 to 650 °C in RPBE. That rate is an upper bound, and the pressure can be several powers of ten off, so any etching, onset or end of growth there is unsure. Near or below the simulated amounts of O*, DFT's layers rebuild the face or react, so their saturation is unsure, and a real face may go on reacting.", "rev-vdW-DF2": {"outcomes": {"50 to 75 °C": "self-limited growth", "100 to 200 °C": "no growth of Ni, with solid C favoured", "225 °C": "self-limited growth, with solid C favoured", "250 to 650 °C": "self-limited growth"}, "°C": [100, 150, 200, 250, 300, 350, 400], "Ni in a cycle": [0, 0, 0, 2.1, 2.1, 2.2, 2.5], "Ni from the precursor alone, with no sink for its carbon": [0, 0, 0, 0, 0, 0, 0], "Ni from the precursor alone, if its residues can form solids, and its carbon graphite, with no barrier": [0, 0, 0, 0, 2.0, 6.4, 100], "C left in broken ligands by its first dose": [15, 16, 16, 17, 17, 17, 17]}, "r²SCAN+rVV10": {"outcomes": {"50 to 200 °C": "no growth of Ni, with solid NiO favoured", "225 to 250 °C": "self-limited growth, with solid C favoured", "275 to 650 °C": "self-limited growth"}, "°C": [100, 150, 200, 250, 300, 350, 400], "Ni in a cycle": [0, 0, 0.03, 2.0, 2.2, 2.5, 2.4], "Ni from the precursor alone, with no sink for its carbon": [0.0055, 0, 0, 0, 0, 0, 0], "Ni from the precursor alone, if its residues can form solids, and its carbon graphite, with no barrier": [0.0056, 0, 0, 1.1, 3.1, 33, 460], "earlier_cycles_that_did_grow_where_the_last_doesn't,_if_ten_or_more": {"100 °C": 63, "125 °C": 12}, "C left in broken ligands by its first dose": [13, 16, 17, 17, 17, 17, 17], "at_200_°C_where_the_cycles_give_no_growth": {"left_on_each_nm2": {"O*": 12, "CCHCCHC*": 2.4, "CHCCHC*": 1.1, "CCHC*": 0.2}, "most_limiting_step": "CCHCCHC* → CCHC* + CHC*, in the dose and purge of O2. Its barrier on the bare face is 1.54 eV. Made ten times faster both ways, it raises the growth a few cycles later from 0.03 to 0.054, the most of 32 tried that pile up no residue. Over the last 20 of 200 more cycles the mean growth is 0.16 with that haste, and 0.034 without."}}, "optB88-vdW": {"outcomes": {"50 to 100 °C": "self-limited growth, with solid C favoured", "125 to 200 °C": "no growth of Ni, with solid C favoured", "225 °C": "self-limited growth, with solid C favoured", "250 to 650 °C": "self-limited growth"}, "°C": [100, 150, 200, 250, 300, 350, 400], "Ni in a cycle": [1.8, 0, 0, 2.1, 2.0, 2.1, 2.5], "Ni from the precursor alone, with no sink for its carbon": [0, 0, 0, 0, 0, 0, 0], "Ni from the precursor alone, if its residues can form solids, and its carbon graphite, with no barrier": [0, 0, 0, 0, 1.9, 6.5, 92], "C left in broken ligands by its first dose": [14, 16, 16, 16, 16, 17, 17]}, "RPBE": {"outcomes": {"50 to 200 °C": "no growth of Ni, with solid NiO favoured", "225 to 575 °C": "no growth of Ni", "600 to 650 °C": "etching"}, "°C": [100, 150, 200, 250, 300, 350, 400], "Ni in a cycle": [0, 0, 0, 0, 0, 0, 0], "Ni from the precursor alone, with no sink for its carbon": [0, 0, 0, 0, 0, 0, 0], "Ni from the precursor alone, if its residues can form solids, and its carbon graphite, with no barrier": [0, 0, 0, 0, 0, 0, 0], "C left in broken ligands by its first dose": [0, 0, 0, 0, 0, 0, 0], "at_400_°C_where_the_cycles_give_no_growth": {"left_on_each_nm2": {"O*": 5.8}, "most_limiting_step": "NiCp2* + O* → Ni(Cp)* + cyclo[CH(O)CHCHCHCH]*, in the dose and purge of NiCp2. Its barrier on the bare face is 0.30 eV. Made ten times faster both ways, it raises the growth a few cycles later from 0.0017 to 0.016, the most of 38 tried that pile up no residue. Over the last 20 of 200 more cycles the mean growth is 0.016 with that haste, and 0.0017 without."}}, "rev-vdW-DF2, if every adsorbate crowds every other": {"50 °C": "no growth of Ni, with solid NiO favoured", "75 to 275 °C": "no growth of Ni, with solid C favoured", "300 to 375 °C": "self-limited growth, with solid C favoured", "400 to 650 °C": "self-limited growth"}}, "one_simulated_cycle": {"about": "Cycle 3 of rev-vdW-DF2's simulation at 300 °C, on each nm². Only the largest amounts are given.", "doses": [{"dose": "NiCp2", "gases_given_off_less_taken_up": {"H2(g)": 6.4, "CO(g)": 2.9, "NiCp2(g)": -2.1, "CO2(g)": 1.2, "H2O(g)": 0.18, "CpH(g)": 0.085}, "left_after_its_purge": {"O*": 4.0, "CHCCHC*": 2.2, "CCHCCHC*": 1.1, "CCHC*": 0.74}}, {"dose": "O2", "gases_given_off_less_taken_up": {"O2(g)": -21, "CO2(g)": 16, "H2O(g)": 3.6, "H2(g)": 0.036}, "left_after_its_purge": {"O*": 9.5}}]}, "simulated_window_up_to_400_°C": {"rev-vdW-DF2": "50 to 75 and 250 to 400 °C", "r²SCAN+rVV10": "275 to 400 °C", "optB88-vdW": "250 to 400 °C", "RPBE": "none", "agreement": "The functionals disagree on whether there is one.", "rev-vdW-DF2, if every adsorbate crowds every other": "400 °C", "what the precursor's own deposition leaves of each window if its carbon can also become graphite with no barrier": {"rev-vdW-DF2": "50 to 75 and 250 °C", "r²SCAN+rVV10": "none", "optB88-vdW": "250 °C"}, "caveat": "Within rev-vdW-DF2's window, a long dose of the precursor by itself favours solid C. It might go on decomposing on that solid, which the model can't show, so a real window may end far lower.", "solids_within_a_cycle": "At 300 °C rev-vdW-DF2 favours solid C after NiCp2, by 0.99 eV an atom; and NiO after O2, by 0.41 eV an atom. The model keeps such atoms on top, for another dose to remove, so a real film may be less pure, or that solid.", "self-limited growth, without the window's other conditions": {"rev-vdW-DF2": "50 to 75 and 225 to 400 °C", "r²SCAN+rVV10": "225 to 400 °C", "optB88-vdW": "50 to 100 and 225 to 400 °C", "RPBE": "none"}}}